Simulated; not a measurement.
{"formula": "Bi2Cr3O8", "space_group": "P6_3mc", "property": "band gap", "method": {"name": "HSE06, without phonons or spin–orbit coupling", "program": "dft", "known_error": "In our tests on 44 magnetic insulators of 3d metals, HSE06 missed the measured gap, mostly an edge of absorption, by 0.7 eV on average, and was usually too wide."}, "notes": ["The least direct gap is taken within one spin.", "Spin–orbit coupling, which is left out, may narrow or close this gap.", "In our tests on 266 insulators with bismuth, it took 0.45 eV off the gap in the median, and up to 1.7.", "HSE06's band edges were sought on its k-mesh, at points where the ground state's bands lie at or near their edges, and where its own levels pointed to a narrower gap. So a place that symmetry doesn't fix is usually taken from those bands, and is only rough.", "HSE06 can hold up moments and open a false gap in a compound that is really a metal, as many with one d electron or a mixed valence are.", "HSE06 with spin–orbit coupling isn't set up here for magnets.", "Coordinates of k are in the reciprocal axes of the conventional cell.", "The remaining notes are on the crystal's structure and ground state.", "r²SCAN+U can choose the wrong magnetic order, or give one to a crystal that really has none."], "caution": "The crystal's structure or ground state is in some doubt; see the notes after the results.", "values": {"band_gap_eV": 0.31, "gap_type": "indirect, but nearly direct", "valence_top_at": "M", "conduction_bottom_at": "near k = (0.27, 0.27, 0)", "least_direct_gap_eV": 0.33, "least_direct_gap_at": "near k = (0.36, 0.24, 0)", "band_gap_with_spin_orbit_eV": null, "sizes_of_the_largest_moments_within_atomic_spheres_μB": {"Cr": 2.28, "O": 0.17}}, "structure": {"cell": {"a": 5.926, "c": 11.768}, "sites": [["Bi", "2b", "1/3", "2/3", 0], ["Bi", "2b", "1/3", "2/3", 0.3594], ["Cr", "6c", 0.1656, 0.8344, 0.678], ["O", "2a", 0, 0, 0.0985], ["O", "2b", "1/3", "2/3", 0.7571], ["O", "6c", 0.1579, 0.8421, 0.2672], ["O", "6c", 0.4887, 0.5113, 0.5858]], "relaxed_in": "r²SCAN+U (U = 1 eV on Cr)", "starting_structure": "a calculated one from the Alexandria database"}, "ground_state": {"method": "r²SCAN+U", "program": "dft", "energy_above_hull_meV_per_atom": 91, "band_gap_eV": 0.0, "band_gap_with_spin_orbit_eV": 0.0, "magnetic_order": "ferromagnetic", "kind_of_order_is_decided_in_this_method": false}, "notes_on_the_results": {"notes": ["Both edges belong to the majority spin.", "The remaining notes are on the crystal's structure and ground state.", "The magnetic order is undecided, since the lowest states are too close to rank with confidence.", "The ground state's Fermi level lies about 0.3 eV below a gap of about 1.6 eV, with 2 holes between them for every 26 atoms.", "The crystal comes out as a metal with its U, which suits insulators: a U favours moments, and an order of charges or orbitals that would open a gap can be missed."]}, "run_times": {"this_property": ["HSE06 single point with band energies, 7 runs (26 atoms, 75 k-points, spin-polarised): from 2.6 min (bands at 4 k-points) to 3.9 min (bands at 6 k-points) on 32 vCPUs (AMD EPYC), summing to 22 min.", "PBEsol+U single point, 6 runs (26 atoms, 18 k-points, spin-polarised): 25 to 45 s each on 4 vCPUs (AMD EPYC), summing to 3.5 min.", "PBEsol+U search for the lowest filling of the orbitals (26 atoms, 18 k-points, spin-polarised, light settings): 4.5 min on 4 vCPUs (AMD EPYC).", "Together these used 12 vCPU-hours."]}}